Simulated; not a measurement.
{"formula": "Ca2Cu3AgAl4", "space_group": "P-4m2", "property": "optical response and colour of a metal", "method": {"name": "r²SCAN", "program": "dft", "known_error": "In our tests on 21 metals, its reflectance near 633 nm missed the measured one by 4 percentage points in the median, but by 19 to 28 in copper, TiN and AuAl₂, and in an earlier test by 38 in VN."}, "notes": ["The spectrum is that of independent particles, without local fields or spin–orbit coupling. The free electrons' damping isn't calculated, but taken as 0.1 eV. The transitions between bands are smeared by 0.1 eV, and their lifetimes, which would smooth peaks and dips, are left out.", "A reflectance is a flat surface's at normal incidence, and the colour is that of its mirror reflection in daylight. They and ε are means over polarisations. The film is free-standing and has that mean ε, and the sunlight is AM1.5G. The sphere is far smaller than the wavelength, and a value for a range is a mean over photon energy.", "r²SCAN puts the filled d bands of Cu too high, so any transitions from them begin too low, in a true metal by some tenths of an eV.", "The lowest plasmon is taken as the first energy at which ε₁ rises through zero with an ε₂ under 2, or under 5 if that zero is sharp. The strongest peak of energy loss can lie far higher. Over 8 eV ε₁ often grazes zero, so the plasmon can be many eV wide, and another zero could have counted. Its energy hasn't been tested against measurement."], "structure": {"cell": {"a": 4.18, "c": 10.543}, "sites": [["Ca", "2g", 0, 0.5, 0.2565], ["Cu", "1a", 0, 0, 0], ["Cu", "2g", 0, 0.5, 0.6297], ["Ag", "1b", 0.5, 0.5, 0], ["Al", "1c", 0.5, 0.5, 0.5], ["Al", "1d", 0, 0, 0.5], ["Al", "2g", 0, 0.5, 0.862]], "relaxed_in": "r²SCAN", "starting_structure": "a calculated one from the Alexandria database"}, "values": {"unscreened_plasma_energy_of_free_electrons_eV": 5.98, "least_unscreened_plasma_energy_over_polarisations_eV": 4.54, "polarisation_of_plasmon_and_onset": "across c", "lowest_plasmon_eV": 12.49, "interband_onset_eV": null, "reflectance_percent": {"450 nm": 62, "550 nm": 73, "633 nm": 74, "650 nm": 74}, "permittivity_at_633_nm": {"ε1": -14, "ε2": 12}, "interband_ε2": {"0.5 eV": 103, "0.75 eV": 44, "1 eV": 23, "1.25 eV": 17, "1.5 eV": 15, "2 eV": 11, "3 eV": 4.6, "5 eV": 5.2}, "plasmonic_quality_−ε1/ε2_at_633_nm": 1.1, "colour_CIELAB": {"L*": 88, "a*": -2, "b*": 10, "C*": 10}, "sunlight_absorbed_by_an_opaque_piece_percent": 24, "daylight_through_a_10_nm_film_percent": 37, "width_of_hyperbolic_range_eV": 0.0, "absorption_of_a_small_sphere_in_water_um2_per_um3": {"400 to 700 nm": 30, "700 to 1350 nm": 3.4}, "mean_interband_ε2_from_800_to_2500_nm": 33}, "ground_state": {"method": "r²SCAN", "program": "dft", "energy_above_hull_meV_per_atom": 86, "magnetic_order": "none"}, "notes_on_the_results": {"notes": ["The free electrons' plasma energy is 5.98 eV (6.6 across c and 4.5 along c). The plasmon is given for light polarised across c, where the crystal conducts best. With the transitions between bands, the lowest plasmon lies at 12.49 eV, where that polarisation's ε₁ rises through zero and ε₂, with the free electrons' part, is 0.73. By axis, the lowest plasmons are: none under 8 eV across c and 2.98 eV along c.", "Up to 8 eV, the mean ε₂ of the transitions between bands has a local peak of 8.1 at 3.6 eV. For light polarised across c, the ε₂ of the transitions between bands is already over 1 at 0.3 eV, the lowest energy that is looked at, so no onset is given. A clear window, in which it stays under 1 just above the plasmon, is looked for only where the plasmon lies under 5 eV.", "At 633 nm, by axis, ε is −13 + 15i across c and −15 + 7.1i along c. Depending on the polarisation, it reflects 70% across c and 82% along c, a contrast of 12 points.", "Between 0.5 and 5 eV, a small sphere of it in water absorbs with its most prominent peak at 2.81 eV, where its cross-section for each volume is 59 μm² per μm³ and ε is −2.9 + 2.9i for the polarisation that absorbs most. By 5 eV that cross-section has risen further, to 100. The sphere's plasmon needs ε₁ near −3.5 and a small ε₂.", "From 2.98 eV to 3.61 eV, ε₁ is negative for one polarisation and positive for another. But to count as hyperbolic it has to be larger in size than ε₂ in both, and no such range is 0.05 eV wide. Within that stretch it comes nearest at 3.16 eV, where ε is −3.0 + 5.7i across c and 2.1 + 5.7i along c."]}, "run_times": {"this_property": ["r²SCAN single point with independent-particle optics (10 atoms, 324 k-points, 162-point k-mesh for the optics, 122 bands, k·p interpolation between the k-points): 77 s on 4 vCPUs (AMD EPYC)."]}}